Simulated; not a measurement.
{"material": "amorphous SiO₂/largely crystalline HfO₂ with an oxide layer of 50% Ga and 50% Lu", "family": "dipole layers between amorphous silica and largely crystalline hafnia", "design": {"dopant": "Ga", "codopant": "Lu", "share": 50}, "added_cations_1e14_per_cm2": {"Ga": 3.63, "Lu": 3.63}, "method": "Learned potentials made this structure. NEP89 quenched the two films, and PET-MAD relaxed them, and then, with every mass set to 25 u, melted the middle of the stack at 5000 K, held it at 3200 K for 4.5 ps, cooled it to 1400 K in 9 ps and then to 100 K, and relaxed it. r²SCAN at 500 eV (PAW, Γ point, dipole correction) then relaxed it for up to 12 steps, towards 0.12 eV/Å. Atoms tagged 0 stayed where the potentials put them, and those tagged 2 moved as one body. The undoped stacks' and crystalline oxides' values were calculated beforehand in the DFT code, with the same PAW files. A threshold shift is the vacuum step of a blank, which is the same stack with a layer of HfO₂, less this stack's.", "check_against_measurements": "This method missed its check: for six elements, differences between mean shifts were 0.32 V off, where 0.25 was allowed and predicting no change gives 0.44. That supports a large change's direction, and not its size. The other quantities are unchecked. No measured shift was compared for Ga. No measured shift was compared for Lu.", "limits": "There is no silicon channel, gate metal or fixed charge, and the layer was put at the interface by hand. The potentials have no explicit long-range electrostatics. PET-MAD's energies favour large dipoles more than r²SCAN's do, so it probably exaggerates differences between layers. The slab's free faces can set its gap. The melt's height is fixed by an assumed volume for each oxide, which the added thickness mostly repeats.", "note": "This is one small glass. Its step scatters from glass to glass by 0.6 to 1.2 V, depending on the layer, so only the mean of many is a prediction. A state's shares are as the DFT code divides it among the atoms, and another division would give other shares.", "zero_of_the_shifts": "The blank only adds HfO₂ to HfO₂, which should shift nothing, yet its vacuum step lies 0.26 ± 0.05 V from that of the stack with no layer, for an unknown cause. So the zero of these shifts is unsure by about that much, and those from the blank were mostly more negative than the measured ones.", "threshold_shift_of_all_cells_V": {"mean": 0.022, "standard_error": 0.071, "cells": 127, "mean_from_the_stack_with_no_layer": 0.288}, "r2SCAN": {"vacuum_step_hafnia_less_silica_eV": -1.766, "slab_gap_eV": 3.178, "highest_filled_state_shares": {"O": 0.92, "Si": 0.04, "Hf": 0.0, "Ga": 0.0, "Lu": 0.04}, "lowest_empty_state_shares": {"O": 0.54, "Si": 0.02, "Hf": 0.08, "Ga": 0.33, "Lu": 0.03}, "threshold_shift_V": 0.241, "largest_force_left_eV_per_angstrom": 0.091, "dopants": {"Ga": {"effective_coordination_number": 3.95, "oxygen_bond_angstrom": 1.865, "share_of_its_oxygens_on_Si": 0.38, "share_of_its_oxygens_on_Hf": 0.62}, "Lu": {"effective_coordination_number": 5.3, "oxygen_bond_angstrom": 2.217, "share_of_its_oxygens_on_Si": 0.47, "share_of_its_oxygens_on_Hf": 0.53}}, "Si_O_Si_bridges": 41, "oxygens_on_one_Si": 14, "O_O_bonds": 0}, "structure_from_the_learned_potentials": {"cell_angstrom": [10.5, 10.5, 29.0], "elements": "O Si Si O O O Si O O O O Si O Si Si O Si Si O O O Si Si O O O O O O O O O Si O O O Si Si O O O Si O O O O Si O Si O Si O O O O Si O O Si Si O O Si Si O O Si O Si O O O Hf O O Hf O O Hf O O O Hf Hf Hf O O Hf O O Hf O O Hf O O O Hf O O O O O O Hf Hf O O O O O O O O O O O Hf Hf O O O O O O Hf Hf O O Hf O O Hf Hf Hf O O O O Hf O Hf Hf Hf O Ga Ga O Ga O Lu O Lu Ga O O O O Lu O O Lu O O", "tags": "11011110011110101111101110110111100101000000001100000110011111001001000012212211222112212211122211111112211121121222122111212212221122222111122111111111111111111111", "positions_angstrom": [[1.48, 2.667, 9.886], [1.704, 8.008, 9.468], [0.545, 3.571, 8.94], [0.428, 2.27, 12.201], [0.004, 4.719, 10.015], [3.924, 9.702, 12.458], [4.33, 0.724, 12.1], [4.433, 6.752, 5.353], [5.133, 9.379, 5.849], [9.445, 0.599, 10.799], [4.855, 5.507, 9.581], [10.058, 6.162, 10.558], [1.174, 9.307, 12.754], [8.955, 9.348, 6.99], [3.53, 7.138, 13.972], [5.259, 4.156, 5.409], [8.546, 6.105, 13.095], [5.705, 5.991, 16.28], [8.154, 7.71, 13.411], [5.298, 0.738, 10.76], [5.706, 3.458, 12.245], [8.358, 6.497, 8.243], [2.567, 8.916, 12.04], [8.372, 2.952, 11.853], [2.627, 3.762, 12.341], [4.256, 7.725, 7.79], [8.682, 6.539, 9.81], [7.387, 5.404, 12.271], [6.817, 6.023, 8.167], [6.968, 7.104, 16.08], [3.194, 5.611, 14.356], [0.59, 3.996, 16.286], [6.187, 0.426, 9.458], [9.848, 2.943, 7.966], [9.446, 10.3, 8.204], [4.233, 6.661, 16.62], [4.066, 5.213, 5.787], [1.89, 2.621, 11.531], [5.896, 3.523, 7.819], [5.955, 1.586, 5.894], [10.474, 4.151, 5.676], [6.244, 3.152, 6.273], [1.408, 8.662, 8.026], [2.59, 8.597, 5.786], [10.284, 9.016, 6.064], [8.441, 7.936, 7.563], [7.071, 3.924, 11.634], [8.993, 0.794, 13.279], [6.064, 0.06, 6.507], [7.864, 3.404, 6.087], [1.165, 8.214, 6.493], [2.559, 4.74, 5.339], [1.379, 4.453, 7.842], [7.453, 1.48, 9.168], [2.92, 1.353, 11.632], [1.242, 4.994, 6.291], [0.971, 6.608, 6.322], [0.391, 7.525, 10.266], [9.412, 1.753, 12.07], [8.553, 0.294, 9.471], [7.312, 9.721, 9.806], [7.048, 4.122, 10.03], [9.262, 3.897, 6.751], [3.867, 6.323, 8.58], [2.508, 6.615, 9.345], [5.434, 0.229, 8.007], [4.122, 8.143, 6.192], [2.458, 9.054, 10.418], [6.134, 4.733, 8.88], [9.126, 5.378, 7.393], [7.634, 10.082, 6.35], [3.843, 5.244, 7.386], [3.95, 2.022, 17.408], [5.554, 7.663, 21.844], [5.553, 10.386, 21.65], [7.095, 2.26, 18.171], [9.054, 7.662, 21.842], [7.306, 5.176, 23.605], [9.514, 5.133, 16.248], [2.689, 8.14, 15.032], [9.056, 10.386, 21.651], [0.303, 2.736, 23.655], [9.054, 3.884, 23.232], [9.004, 4.829, 19.556], [7.292, 7.571, 18.3], [3.803, 5.177, 23.606], [9.052, 2.412, 21.842], [3.682, 8.643, 16.985], [3.803, 7.985, 23.657], [7.303, 2.735, 23.661], [9.006, 10.258, 19.483], [8.861, 0.882, 17.556], [2.109, 1.109, 17.862], [9.055, 9.133, 23.234], [0.304, 7.985, 23.657], [0.305, 10.427, 23.608], [8.857, 5.278, 14.431], [1.992, 5.039, 19.545], [5.659, 4.845, 15.225], [4.199, 10.437, 16.201], [7.279, 6.33, 19.996], [0.298, 9.078, 19.565], [0.199, 1.099, 19.868], [0.303, 5.177, 23.606], [2.054, 3.883, 23.232], [0.287, 7.532, 18.25], [3.858, 5.838, 19.976], [5.216, 3.269, 18.476], [7.304, 10.426, 23.608], [3.74, 0.89, 20.068], [7.07, 9.86, 15.216], [9.056, 5.136, 21.648], [6.241, 5.708, 17.829], [2.055, 10.386, 21.651], [5.554, 5.137, 21.649], [5.554, 2.412, 21.845], [7.579, 1.173, 19.922], [5.554, 3.883, 23.232], [7.303, 6.548, 22.132], [3.515, 3.031, 15.778], [7.346, 3.731, 19.75], [0.272, 6.35, 20.003], [2.054, 2.411, 21.843], [4.95, 1.287, 13.529], [3.804, 2.736, 23.658], [3.804, 1.296, 22.134], [5.638, 4.884, 19.569], [7.304, 7.985, 23.659], [2.053, 5.137, 21.649], [2.054, 9.133, 23.233], [2.602, 3.648, 18.226], [7.307, 9.058, 19.734], [0.303, 6.547, 22.131], [5.555, 9.133, 23.234], [0.302, 1.297, 22.132], [2.054, 7.663, 21.841], [3.804, 10.427, 23.609], [1.861, 6.266, 17.998], [9.069, 6.233, 18.034], [1.966, 10.424, 19.486], [5.577, 8.536, 17.958], [7.303, 1.297, 22.134], [3.803, 6.548, 22.131], [5.314, 9.926, 19.566], [5.067, 7.64, 14.126], [8.685, 10.036, 16.247], [5.622, 0.679, 15.186], [6.195, 2.037, 16.27], [0.928, 8.421, 15.491], [8.912, 8.792, 17.7], [0.4, 2.486, 17.943], [0.139, 6.848, 16.105], [9.642, 9.401, 12.894], [6.738, 8.129, 14.551], [5.62, 0.784, 18.273], [9.991, 9.468, 15.053], [9.878, 6.237, 12.17], [1.561, 8.885, 17.216], [2.568, 4.934, 16.314], [3.447, 9.072, 19.012], [2.939, 7.393, 12.489], [4.304, 3.742, 13.742], [8.782, 3.657, 17.634], [0.247, 3.837, 19.54]]}, "structure_after_r2SCAN": {"cell_angstrom": [10.5, 10.5, 29.0], "elements": "O Si Si O O O Si O O O O Si O Si Si O Si Si O O O Si Si O O O O O O O O O Si O O O Si Si O O O Si O O O O Si O Si O Si O O O O Si O O Si Si O O Si Si O O Si O Si O O O Hf O O Hf O O Hf O O O Hf Hf Hf O O Hf O O Hf O O Hf O O O Hf O O O O O O Hf Hf O O O O O O O O O O O Hf Hf O O O O O O Hf Hf O O Hf O O Hf Hf Hf O O O O Hf O Hf Hf Hf O Ga Ga O Ga O Lu O Lu Ga O O O O Lu O O Lu O O", "tags": "11011110011110101111101110110111100101000000001100000110011111001001000012212211222112212211122211111112211121121222122111212212221122222111122111111111111111111111", "positions_angstrom": [[1.437, 2.57, 9.819], [1.688, 7.989, 9.453], [0.545, 3.571, 8.94], [0.46, 2.144, 12.174], [0.038, 4.697, 10.032], [3.825, 9.522, 12.509], [4.239, 0.512, 12.038], [4.433, 6.752, 5.353], [5.133, 9.379, 5.849], [9.436, 0.477, 10.816], [4.86, 5.509, 9.585], [10.06, 6.134, 10.543], [1.089, 9.099, 12.788], [8.955, 9.348, 6.99], [3.428, 6.85, 13.788], [5.259, 4.156, 5.409], [8.47, 6.0, 12.979], [5.609, 5.721, 16.068], [8.047, 7.584, 13.276], [5.248, 0.48, 10.747], [5.772, 3.228, 12.097], [8.358, 6.497, 8.243], [2.476, 8.758, 12.034], [8.454, 2.898, 11.782], [2.703, 3.585, 12.158], [4.256, 7.725, 7.79], [8.681, 6.515, 9.81], [7.33, 5.31, 12.128], [6.817, 6.023, 8.167], [6.842, 6.861, 15.88], [3.113, 5.324, 14.158], [0.473, 3.714, 16.07], [6.18, 0.32, 9.458], [9.848, 2.943, 7.966], [9.446, 10.3, 8.204], [4.127, 6.352, 16.419], [4.066, 5.213, 5.787], [1.889, 2.457, 11.427], [5.896, 3.523, 7.819], [5.955, 1.586, 5.894], [10.474, 4.151, 5.676], [6.244, 3.152, 6.273], [1.408, 8.662, 8.026], [2.59, 8.597, 5.786], [10.284, 9.016, 6.064], [8.441, 7.936, 7.563], [7.11, 3.801, 11.53], [8.986, 0.718, 13.271], [6.064, 0.06, 6.507], [7.864, 3.404, 6.087], [1.165, 8.214, 6.493], [2.559, 4.74, 5.339], [1.379, 4.453, 7.842], [7.425, 1.415, 9.259], [2.849, 1.136, 11.523], [1.242, 4.994, 6.291], [0.971, 6.608, 6.322], [0.369, 7.506, 10.244], [9.433, 1.666, 12.064], [8.543, 0.231, 9.477], [7.323, 9.62, 9.749], [7.109, 4.068, 9.943], [9.262, 3.897, 6.751], [3.867, 6.323, 8.58], [2.5, 6.605, 9.332], [5.434, 0.229, 8.007], [4.122, 8.143, 6.192], [2.398, 9.035, 10.43], [6.134, 4.733, 8.88], [9.126, 5.378, 7.393], [7.634, 10.082, 6.35], [3.843, 5.244, 7.386], [3.754, 1.728, 17.259], [5.404, 7.317, 21.606], [5.403, 10.04, 21.412], [6.962, 1.984, 17.945], [8.904, 7.316, 21.604], [7.156, 4.83, 23.367], [9.411, 4.865, 16.044], [2.589, 7.829, 14.864], [8.906, 10.04, 21.413], [0.153, 2.39, 23.417], [8.904, 3.538, 22.994], [8.854, 4.525, 19.313], [7.172, 7.284, 18.076], [3.653, 4.831, 23.367], [8.902, 2.066, 21.604], [3.584, 8.35, 16.763], [3.653, 7.639, 23.419], [7.154, 2.389, 23.422], [8.873, 9.95, 19.263], [8.781, 0.621, 17.381], [1.924, 0.788, 17.616], [8.905, 8.787, 22.996], [0.155, 7.639, 23.418], [0.155, 10.081, 23.369], [8.721, 5.094, 14.27], [1.839, 4.718, 19.312], [5.628, 4.577, 15.012], [4.085, 10.162, 15.993], [7.148, 6.016, 19.766], [0.156, 8.763, 19.336], [0.062, 0.78, 19.653], [0.153, 4.831, 23.367], [1.905, 3.537, 22.994], [0.173, 7.229, 18.016], [3.708, 5.516, 19.742], [5.07, 2.994, 18.245], [7.154, 10.08, 23.369], [3.583, 0.607, 19.813], [6.955, 9.634, 15.036], [8.906, 4.79, 21.41], [6.144, 5.415, 17.605], [1.905, 10.04, 21.412], [5.405, 4.791, 21.411], [5.405, 2.066, 21.606], [7.392, 0.827, 19.694], [5.405, 3.537, 22.994], [7.154, 6.202, 21.893], [3.452, 2.74, 15.609], [7.198, 3.424, 19.529], [0.133, 6.037, 19.769], [1.905, 2.065, 21.604], [4.863, 1.133, 13.429], [3.654, 2.39, 23.42], [3.654, 0.95, 21.895], [5.501, 4.59, 19.333], [7.155, 7.639, 23.421], [1.903, 4.791, 21.411], [1.904, 8.787, 22.995], [2.449, 3.307, 18.026], [7.178, 8.738, 19.519], [0.153, 6.201, 21.893], [5.405, 8.787, 22.996], [0.153, 0.951, 21.894], [1.904, 7.317, 21.602], [3.654, 10.081, 23.37], [1.723, 5.937, 17.76], [8.953, 5.955, 17.806], [1.824, 10.096, 19.237], [5.467, 8.268, 17.719], [7.153, 0.951, 21.895], [3.654, 6.202, 21.893], [5.212, 9.653, 19.313], [4.965, 7.349, 13.937], [8.563, 9.8, 16.062], [5.523, 0.449, 15.054], [6.238, 1.785, 16.049], [0.824, 8.183, 15.269], [8.774, 8.524, 17.482], [0.216, 2.17, 17.702], [0.017, 6.6, 15.878], [9.536, 9.292, 12.761], [6.599, 7.918, 14.382], [5.458, 0.522, 18.02], [9.882, 9.252, 14.907], [9.859, 6.187, 12.152], [1.465, 8.591, 17.021], [2.452, 4.62, 16.087], [3.344, 8.78, 18.792], [2.826, 7.194, 12.328], [4.338, 3.473, 13.587], [8.655, 3.383, 17.418], [0.094, 3.529, 19.304]]}, "run_times": ["melt and quench of 2 cells with the learned potential PET-MAD, 64 runs (164 atoms): 2,019 to 6,539 s each on 4 vCPUs (AMD EPYC, Intel Xeon).", "r²SCAN relaxation, 128 runs (164 atoms): 152 to 1,283 s each on 16 vCPUs (AMD EPYC, Intel Xeon).", "HSE06 single point, 3 runs (164 atoms): 629 to 732 s each on 16 vCPUs (AMD EPYC)."]}